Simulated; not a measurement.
{"formula": "Ba2PuNbO6", "space_group": "C2/m", "property": "electric field gradients and quadrupole couplings", "method": {"name": "r²SCAN+U (U = 1 eV on Pu)", "program": "dft", "known_error": "In our tests on 74 crystals, none a known magnet or with a U, 83 quadrupole couplings lay typically 10% from the measured ones, but small ones can be far off, and in four salts with nearly degenerate d orbitals Fe's Mössbauer splittings were mostly 1.6 to 3 times too large."}, "notes": ["The gradients are for atoms at rest. Vzz is the tensor's principal value of largest size. A coupling is the size of eQVzz/h, for the isotope's tabulated quadrupole moment Q (Stone, IAEA, INDC(NDS)-0833, 2021). A site's number counts its element's sites in the structure's order.", "Spin–orbit coupling is left out, which can move the gradients at and beside Pu. In our tests it moved some heavy elements' by next to nothing, and Bi's in Bi₂Se₃ by over half.", "The remaining notes are on the crystal's structure and ground state.", "With spin–orbit coupling a gap in r²SCAN+U is usually too narrow, so it needn't be nearer the real one than the gap without.", "r²SCAN+U can choose the wrong magnetic order, or give one to a crystal that really has none."], "caution": "Some of these results are doubtful; see the notes after them.", "values": {"sites": {"Ba": {"Vzz_1e21_V_per_m2": -5.28, "asymmetry": 0.59, "isotope": "137Ba", "quadrupole_coupling_size_MHz": 30.1, "highest_NQR_line_MHz": 15.9}, "Pu": {"Vzz_1e21_V_per_m2": null}, "Nb": {"Vzz_1e21_V_per_m2": -0.68, "asymmetry": 0.32, "Vzz_axis": "at 36° to its shortest bond (to O)", "isotope": "93Nb", "quadrupole_coupling_size_MHz": 5.27, "highest_NQR_line_MHz": 0.87}, "O1": {"Vzz_1e21_V_per_m2": 0.73, "asymmetry": 0.4, "isotope": "17O", "quadrupole_coupling_size_MHz": 0.45, "highest_NQR_line_MHz": 0.131}, "O2": {"Vzz_1e21_V_per_m2": -1.02, "asymmetry": 0.28, "isotope": "17O", "quadrupole_coupling_size_MHz": 0.634, "highest_NQR_line_MHz": 0.187}}}, "structure": {"cell": {"a": 10.442, "b": 6.042, "c": 6.119, "beta": 125.34}, "sites": [["Ba", "4i", 0.2479, 0, 0.7441], ["Pu", "2a", 0, 0, 0], ["Nb", "2d", 0, 0.5, 0.5], ["O", "4i", 0.2691, 0, 0.2094], ["O", "8j", 0.0327, 0.2663, 0.3044]], "relaxed_in": "r²SCAN+U (U = 1 eV on Pu)", "starting_structure": "a calculated one, made by putting other elements into a structure from the Materials Project or the Crystallography Open Database and relaxing it with the learned potential PET-OMat"}, "ground_state": {"method": "r²SCAN+U", "program": "dft", "energy_above_hull_meV_per_atom": 0, "magnetic_order": "antiferromagnetic"}, "notes_on_the_results": {"notes": ["In 10²¹ V/m², Vzz comes out as +10.1 (asymmetry 0.89) at Pu. That isn't given as a value, since the f shell may be partly filled, and this calculation can't be relied on for which of its orbitals are filled.", "By Löwdin's projections, Nb's d orbitals hold 3.05 electrons, and dxy + dx²−y² − (dxz + dyz)/2 − dz² is 0.00, with z along the axis of Vzz. These counts move charge from anions to cations, so they compare only between sites with like neighbours, and to about 0.03 electron. A positive imbalance makes Vzz more positive, but uneven p orbitals, which aren't counted, often outweigh it.", "The gradients are those of the magnetic state, whose order, uneven filling of the orbitals or slight distortion can give a site a gradient or an asymmetry that the structure's symmetry forbids. Where it makes a site's atoms differ, the largest is given. Vzz runs from −1.02 to −0.66 at O2. An NQR line leaves out the hyperfine field of that order, which would split it.", "Where the asymmetry is near 1, Vzz's sign and axis say little.", "The remaining notes are on the crystal's structure and ground state.", "The ground state's moments on plutonium are the spins alone, without the orbital moments that spin–orbit coupling brings. The real moments on plutonium, and their order, may be quite different, or they may vanish.", "An order of the f orbitals shifts atoms by up to 0.06 Å, which is averaged out in the structure that is given.", "The electrons with a U may settle in several states, and this is the lowest that a search found in this cell."]}, "run_times": {"this_property": ["r²SCAN+U single point with electric field gradients (20 atoms, 108 k-points, spin-polarised): 43 s on 16 vCPUs (AMD EPYC).", "r²SCAN+U single point (20 atoms, 108 k-points, spin-polarised): 46 s on 16 vCPUs (AMD EPYC).", "Together these used 24 vCPU-minutes."]}}